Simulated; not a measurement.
{"formula": "SrIrZn2Ga", "space_group": "P4/mmm", "property": "optical response and colour of a metal", "method": {"name": "r²SCAN", "program": "dft", "known_error": "In our tests on 21 metals, its reflectance near 633 nm missed the measured one by 4 percentage points in the median, but by 19 to 28 in copper, TiN and AuAl₂, and in an earlier test by 38 in VN."}, "notes": ["The spectrum is that of independent particles, without local fields or spin–orbit coupling. The free electrons' damping isn't calculated, but taken as 0.1 eV. The transitions between bands are smeared by 0.1 eV, and their lifetimes, which would smooth peaks and dips, are left out.", "A reflectance is a flat surface's at normal incidence, and the colour is that of its mirror reflection in daylight. They and ε are means over polarisations. The film is free-standing and has that mean ε, and the sunlight is AM1.5G. The sphere is far smaller than the wavelength, and a value for a range is a mean over photon energy.", "The lowest plasmon is taken as the first energy at which ε₁ rises through zero with an ε₂ under 2, or under 5 if that zero is sharp. The strongest peak of energy loss can lie far higher."], "values": {"unscreened_plasma_energy_of_free_electrons_eV": 2.86, "least_unscreened_plasma_energy_over_polarisations_eV": 2.79, "polarisation_of_plasmon_and_onset": "none, as they are those of the mean ε", "lowest_plasmon_eV": 0.82, "interband_onset_eV": null, "width_of_clear_window_above_plasmon_eV": 0.08, "reflectance_percent": {"450 nm": 43, "550 nm": 37, "633 nm": 37, "650 nm": 36}, "permittivity_at_633_nm": {"ε1": 12, "ε2": 8.3}, "interband_ε2": {"0.5 eV": 0.65, "0.75 eV": 0.7, "1 eV": 1.3, "1.25 eV": 3.1, "1.5 eV": 4.5, "2 eV": 8.3, "3 eV": 15, "5 eV": 9.1}, "colour_CIELAB": {"L*": 68, "a*": 1, "b*": -6, "C*": 6}, "sunlight_absorbed_by_an_opaque_piece_percent": 63, "daylight_through_a_10_nm_film_percent": 39, "width_of_hyperbolic_range_eV": 0.0, "absorption_of_a_small_sphere_in_water_um2_per_um3": {"400 to 700 nm": 8.3, "700 to 1350 nm": 2.8}, "mean_interband_ε2_from_800_to_2500_nm": 2.0}, "structure": {"cell": {"a": 4.843, "c": 4.729}, "sites": [["Sr", "1a", 0, 0, 0], ["Ir", "1d", 0.5, 0.5, 0.5], ["Zn", "2e", 0, 0.5, 0.5], ["Ga", "1c", 0.5, 0.5, 0]], "relaxed_in": "r²SCAN", "starting_structure": "a calculated one from the Alexandria database"}, "ground_state": {"method": "r²SCAN", "program": "dft", "energy_above_hull_meV_per_atom": 19, "magnetic_order": "none"}, "notes_on_the_results": {"notes": ["The free electrons' plasma energy is 2.86 eV (2.8 across c and 3.0 along c). With the transitions between bands, the lowest plasmon lies at 0.82 eV, where the mean ε₁ rises through zero and ε₂, with the free electrons' part, is 2.3. With such a loss a zero counts only if its width is under a fifth of its energy, and this one's width is 0.12 eV, which depends on the assumed damping. By axis, the lowest plasmons are: 0.87 eV across c and 0.75 eV along c.", "Up to 8 eV, the mean ε₂ of the transitions between bands has a local peak of 16 at 3.2 eV. It is already over 1 at 0.3 eV, the lowest energy that is looked at, so no onset is given. But it falls under 1 higher up. Counting only energies below 5 eV, it stays there longest from 0.42 eV, and that stretch ends at 0.90 eV. It stays under 1 from the plasmon up to 0.90 eV, which is a clear window of 0.08 eV, less than the transitions are smeared by.", "At 633 nm, depending on the polarisation, it reflects 35% across c and 40% along c, a contrast of 5 points.", "Between 0.5 and 5 eV, a small sphere of it in water absorbs with its most prominent peak at 0.77 eV, where its cross-section for each volume is 28 μm² per μm³ and ε is −3.5 + 2.2i for the polarisation that absorbs most. By 5 eV that cross-section has risen further, to 56. The sphere's plasmon needs ε₁ near −3.5 and a small ε₂.", "From 3.42 eV to 4.59 eV, ε₁ is negative for one polarisation and positive for another, and that is the widest of several such stretches. But to count as hyperbolic it has to be larger in size than ε₂ in both, and no such range is 0.05 eV wide. Within that stretch it comes nearest at 3.72 eV, where ε is 3.9 + 11i across c and −2.6 + 14i along c."]}, "run_times": {"this_property": ["r²SCAN single point with independent-particle optics (5 atoms, 588 k-points, 294-point k-mesh for the optics, 75 bands, k·p interpolation between the k-points): 34 s on 4 vCPUs (AMD EPYC)."]}}